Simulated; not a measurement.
{"formula": "CsMnInTe3", "space_group": "C2/c", "property": "altermagnetism and spin splitting", "method": {"name": "r²SCAN+rVV10", "program": "dft", "known_error": "Its classing of a given order agreed with a second analysis for all 137 antiferromagnets in our tests, so it is as sure as the calculated order and structure."}, "notes": ["The values leave out spin–orbit coupling.", "The remaining notes are on the crystal's structure and ground state.", "Without a U, the gap in r²SCAN+rVV10 of a compound with moments on an open d shell can be several times too narrow.", "With spin–orbit coupling a gap in r²SCAN+rVV10 is usually too narrow, so it needn't be nearer the real one than the gap without.", "r²SCAN+rVV10 can choose the wrong magnetic order, or give one to a crystal that really has none."], "caution": "The crystal's structure or ground state is in some doubt; see the notes after the results.", "structure": {"cell": {"a": 12.407, "b": 12.407, "c": 24.315, "beta": 97.33}, "sites": [["Cs", "8f", 0.0823, 0.1874, 0.0793], ["Cs", "8f", 0.1678, 0.4374, 0.4209], ["Mn", "4e", 0, 0.0615, 0.25], ["Mn", "4e", 0, 0.5634, 0.25], ["Mn", "8f", 0.249, 0.1876, 0.75], ["In", "8f", 0.0316, 0.1875, 0.8765], ["In", "8f", 0.2182, 0.4375, 0.6229], ["Te", "8f", 0.075, 0.3123, 0.5509], ["Te", "8f", 0.0984, 0.4274, 0.1838], ["Te", "8f", 0.1189, 0.0522, 0.684], ["Te", "8f", 0.1315, 0.1975, 0.3162], ["Te", "8f", 0.1519, 0.323, 0.816], ["Te", "8f", 0.1745, 0.0628, 0.9491]], "relaxed_in": "r²SCAN+rVV10", "starting_structure": "a measured one from the Crystallography Open Database"}, "values": {"is_altermagnet": false, "largest_spin_moment_within_a_sphere_μB": 4.32, "best_other_order_less_best_altermagnet_meV_per_magnetic_atom": -31}, "ground_state": {"method": "r²SCAN+rVV10", "program": "dft", "energy_above_hull_meV_per_atom": 3, "magnetic_order": "antiferromagnetic"}, "notes_on_the_results": {"notes": ["In the calculated order, spins are opposed in all of the Mn1–Mn3 pairs at 4.37 Å and in all of the Mn2–Mn3 pairs at 4.37 Å. An element's sites are numbered as they come in the structure. The real crystal's pattern can be another.", "It isn't an altermagnet, since an inversion takes one spin's atoms to the other's, which makes the two spins' bands the same at every k-point. Of the orders that were searched, the best altermagnet lies 31 meV per Mn higher. That compares the best order of each sort on the structure and k-points of the search's rougher runs, and so leaves out what each gains by relaxing.", "The remaining notes are on the crystal's structure and ground state.", "The ground state's band edges weren't searched for again with spin–orbit coupling, so its gap with that may be too wide."]}}